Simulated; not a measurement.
{"formula": "KAmAsS4", "space_group": "P2_1/m", "property": "band gap", "method": {"name": "HSE06, without phonons or spin–orbit coupling", "program": "our DFT code", "known_error": "We have no test on such magnets, and in our tests on four magnetic dioxides of actinides HSE06 missed the measured gap by 0.3 eV on average."}, "notes": ["Whether the gap is direct is judged in the zone of the magnetic cell, which is twice as large as the crystal's primitive cell and folds its bands.", "With americium this gap may depend on the code: in our one test, of its diiodide, VASP's was 0.4 eV narrower than our DFT code's.", "HSE06 with spin–orbit coupling isn't set up here for magnets.", "Spin–orbit coupling, which is left out, splits a partly filled f shell, and may change this gap markedly.", "The remaining notes are on the crystal's structure and ground state.", "Nearly all the compounds of Am from which the hull is built are copies of like elements' compounds, so a missing competing phase is likelier than usual.", "A partly filled 5f shell has several states in r²SCAN, and a calculation can end in one that is up to 0.1 eV per atom above the lowest, with another gap and another ranking of the magnetic orders. In our tests against measurement, r²SCAN bound trivalent americium too weakly, by about 0.8 eV for each Am atom, and tetravalent by 0.4. So it can make americium divalent where it really isn't.", "The ground state's moments on americium are the spins alone, without the orbital moments that spin–orbit coupling brings. In trivalent americium, the usual kind, the orbital moment cancels the spin, so americium may really have no moment.", "r²SCAN puts the filled 5f levels of americium too high and the empty ones too low, so the real gap may be much wider than r²SCAN's.", "r²SCAN+rVV10 can choose the wrong magnetic order, or give one to a crystal that really has none."], "structure": {"cell": {"a": 6.656, "b": 6.651, "c": 8.576, "beta": 107.71}, "sites": [["K", "2e", 0.2279, 0.25, 0.4327], ["Am", "2e", 0.2745, 0.25, 0.9497], ["As", "2e", 0.7104, 0.25, 0.8067], ["S", "2e", 0.8977, 0.25, 0.0645], ["S", "2e", 0.915, 0.25, 0.6516], ["S", "4f", 0.5039, 0.0086, 0.2336]], "relaxed_in": "r²SCAN+rVV10", "starting_structure": "a guess, made by putting other elements into another crystal's structure, with its cell estimated from like compounds, by learned potentials and a fit to DFT's volumes"}, "values": {"band_gap_eV": 0.93, "gap_type": "direct", "least_direct_gap_eV": 0.93, "band_gap_with_spin_orbit_eV": null}, "ground_state": {"method": "r²SCAN+rVV10", "program": "our DFT code", "energy_above_hull_meV_per_atom": 78, "band_gap_eV": 0.23, "band_gap_with_spin_orbit_eV": 0.0, "magnetic_order": "antiferromagnetic"}, "run_times": {"this_property": ["Our DFT code, HSE06 single point with band energies, 2 runs (28 atoms, 12 k-points, bands at 7 k-points, spin-polarised): 19 to 20 min each on 32 vCPUs (Intel Xeon).", "Our DFT code, PBEsol+U single point (28 atoms, 6 k-points, spin-polarised): 40 s on 4 vCPUs (Intel Xeon).", "Our DFT code, HSE06 single point (28 atoms, 12 k-points, spin-polarised): 9.7 min on 32 vCPUs (Intel Xeon).", "Together these used 26 vCPU-hours."]}}